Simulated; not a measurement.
{"title": "HCl adding across the Si–N back bond (to *NH) of (*N)₂(*NH)Si(OH), on β-Si₃N₄(0001) with 6.0 NH₂ and 6.0 NH per nm²", "sort": "addition across a back bond", "process": "chemical etching, by neutral molecules or atoms in a vacuum, with no ions, light or solvent", "equation": "(*N)₂(*NH)Si(OH) + HCl(g) → (*N)₂SiCl(OH)···*NH₂", "notation": "A star marks an atom that is bound to the rest of the solid, a dot a dangling bond, and (g) one molecule or atom in the gas.", "surface": "β-Si₃N₄(0001) with 6.0 NH₂ and 6.0 NH per nm². On the reacting Si atom, OH took the place of NH₂.", "molecules": ["HCl, hydrogen chloride"], "series": [{"series": "A molecule breaks one of a surface atom's bonds (the proton's relay: none; the surface: β-Si₃N₄(0001) with 6.0 NH₂ and 6.0 NH per nm²; the site: 1; the bond: to *NH (a back bond); the atom's end groups: (OH); the atom's bonds to the solid: 3)", "what_changes": "the etchant", "here": "HCl"}, {"series": "A molecule breaks one of a surface atom's bonds (the etchant: HCl; the proton's relay: none; the surface: β-Si₃N₄(0001) with 6.0 NH₂ and 6.0 NH per nm²; the site: 1; the bond: to *NH (a back bond); the atom's bonds to the solid: 3)", "what_changes": "the atom's end groups", "here": "(OH)"}, {"series": "A molecule breaks one of a surface atom's bonds (the etchant: HCl; the proton's relay: none; the atom's end groups: (OH); the atom's bonds to the solid: 3; the kind of bond: one to the solid)", "what_changes": "the surface and its site, and where an atom has unlike bonds the one that breaks", "here": "β-Si₃N₄(0001) with 6.0 NH₂ and 6.0 NH per nm²; site 1; (*N)₂(*NH)Si(OH); bond to *NH (a back bond)"}], "method": {"slab": "The slab was cut from the bulk crystal, with five atomic planes. Its lowest layers are held at the bulk's places, and their cut bonds are capped with H. Its top was annealed with the learned potential PET-MAD-S 1.6, and r²SCAN+rVV10 then chose among several forms. For this record DFT relaxed all but the 60 held atoms of the slab's 158 (Si₄₅N₆₈H₄₄O), in a periodic cell of 13.16 by 13.16 Å at 120° (1.50 nm²) that is 25 Å high. The cell's sides and the held atoms' places were set beforehand, with our DFT code, another plane-wave PAW code.", "dft": "Plane-wave PAW DFT in VASP 6.6.1, with a cutoff of 500 eV, the Γ point alone, Gaussian smearing of 0.01 eV and a dipole correction. Each gas is one molecule in a box, at the same cutoff. The PAW datasets are VASP's Cl_h, H_GW, N_GW_new, O_GW_new and Si, whose projectors are applied in real space on slabs. Structures were converged on r²SCAN+rVV10's own forces, to 0.03 eV/Å unless a doubt says otherwise, by our optimiser, in which a learned potential only chooses the next point. Each energy is then a single point from a fresh start, with its total moment held at a whole number. Where a closed shell on a slab had orbitals that polarise easily, or a narrow gap, a start with opposed moments was tried too, and a triplet if that won, if the gap was narrow or, in r²SCAN+rVV10, if one atom had filled and empty levels close together. A molecule with a small gap was tried at other total moments. Other methods began from r²SCAN+rVV10's moments, and on a slab kept an open shell's total. The lowest state is given, and that search can miss a lower one. The values in HSE06-D3(BJ), rev-vdW-DF2 and RPBE are such single points on r²SCAN+rVV10's structures, and not those methods' own minima or saddles. RPBE has no dispersion term, so can put a state that dispersion binds, as it does a large adsorbed molecule, far too high. Short launches in RPBE start each run, seed its spins, and print the charges of r²SCAN+rVV10's orbitals, which they then hold still. Their energies and forces, of which VASP can warn, aren't used. HSE06's exact exchange is on VASP's coarser grid (PRECFOCK = Fast), which by an estimate puts about 1% of such cases off by 0.02 to 0.05 eV, or over 10% of a small value.", "search": "Paths were searched with the potential PET-MAD (PET-MAD-S 1.6, learned from r²SCAN without spin), with D3(BJ) added. From 1 choice of reacting atoms it relaxed 154 poses with the bonds half made, tried to climb from 6 of them to saddles, and drove the bonds from 42 other starts, and found 5 paths, repeats included. 3 of the lowest paths were then tried in DFT. The record gives one that runs downhill from the gas if there is one, and otherwise the lowest, preferring those without side reactions. Each saddle has a negative curvature in DFT, and was followed down on both sides. A lower path, or another reaction altogether, may exist. Any barrier between the gas and the path's start wasn't searched for in DFT. Beside those counts, a second search from 24 new starts, with another learned potential, offered DFT no further path. The lowest product was also sought by a second search, from new starts. Adsorbed forms were then sought again, by 113 relaxations on PET-MAD, this time also keeping those in which a proton passes to a base. Some began on the nearby NH₂ groups, which was only tried for hydrogen halides. DFT relaxed 3 of the new forms, which gave the adsorbed complex.", "clusters": "A value “on a cluster” is the slab's in HSE06-D3(BJ), plus the named method's less HSE06-D3(BJ)'s on H13ClN4OSi3, which is cut from each structure around the reacting atoms, with H on its 8 cut bonds. A gas is its own cluster. Those runs are PySCF's, all-electron and scalar-relativistic (X2C), with density fitting and no counterpoise correction. The functionals are in x2c-TZVPPall with added diffuse functions, and the VV10 and rVV10 terms are evaluated on densities that were converged without them. CCSD(T) is on restricted Hartree–Fock orbitals in x2c-TZVPPall, with a frozen core, and without the empty natural orbitals that MP2 and HSE06 hardly fill. MP2 adds those orbitals and the step to x2c-QZVPPall with diffuse functions, without extrapolating. Whatever the cluster leaves out, such as most of a molecule's binding by dispersion, stays the hybrid's. In six steps of deposition, ωB97M-V's values on a cluster lay a mean 0.07 eV (6%) from its values on the whole slab in our DFT code, mostly binding more, and 0.19 eV (25%) for one adsorption.", "zero_point_terms": "They are harmonic, from the vibrations of 10 atoms at and around the reacting bonds, with all the others held. DFT's are from central differences of 0.03 Å, which soften the turning of an X–H, so that a free H₂'s or HF's reads up to about 200i cm⁻¹. "}, "known_errors": ["Where 17 saddles from the same search were set against experiments, mostly for small molecules on silicon and metals, r²SCAN+rVV10's energy from the gas was off by 0.38 eV on average (70% of their mean size), and too low in 16. Against seven measured activation energies of eliminations from silanes, halodisilanes and germanes in the gas, r²SCAN+rVV10 with zero-point terms was off by 0.18 eV on average (8%), and missed our mark on the changes between like reactions (0.28 eV off, or about 100% of their mean size). On those molecules ωB97M-V (7%) and CCSD(T) (5%) met our marks. The highest step of one atom's removal didn't predict the measured activation energies of eight whole etches of Si and SiO₂, and missed our mark. Three of those, all by halogens or their atoms, had a stage for which no path to a stable product was found, and the other five were off by 0.8 eV on average (about 80%). These checks, and any counts of repeated searches, are from calculations in our DFT code, another code. The quickest 26 of 28 steps that were searched afresh in both codes had the same sort of outcome, though in one a search found only a part of the path. Their r²SCAN+rVV10 barriers and other energies differed by a mean 0.018 eV (under 2%), and by at most 0.05 eV but for two reaction energies (0.13 and 0.28 eV), whose searches probably found different products. The other 2 weren't compared.", "In a random 44 steps with a whole barrier, a harder search from another seed moved that by a mean 0.04 eV (3%), and lowered no highest saddle by over 0.05 eV, but in two it found only a barrier 0.3 or 0.5 eV (5 or 48%) higher. Of eight with a partial or stray path, it lowered one by 1.05 eV (75% of those barriers' mean). Of 11 with no barrier, it gave a saddle in one. ", "Energies are electronic ones, extrapolated to no smearing, with no zero-point, thermal or entropy terms and no spin–orbit coupling. They hold for this slab and coverage, and the slab's size wasn't varied for this case.", "A lower adsorbed form may still lie nearby. "], "doubts": ["The crystal's own narrow channels run straight through the slab, to its held back."], "reacting_bonds": {"mechanism_searched": "The reacting Si atom gains Cl, and its N gains H. The learned potential found no product in which those two stay apart, so they may keep a dative bond (···).", "site_and_mechanism": "directly", "bonds_to_form": ["Si85–Cl159", "N99–H160"], "bonds_to_break": ["Cl159–H160"], "bonds_free_to_break_or_stay": ["Si85–N99"]}, "outcome": "No stable product was found. The atoms had to be dragged into the product's bonding, and fell out of it when they were let go. Any saddle among the states only leads to an intermediate on the way.", "values": [{"quantity": "barrier", "definition": "The step has no stable product, and so no barrier.", "eV": null}, {"quantity": "adsorption energy", "definition": "The energy of the adsorbed complex less that of the reactants apart. It's negative where the gas binds, and includes a proton's move to a base. Only places near the reacting sites were searched.", "eV": {"r²SCAN+rVV10": -1.02, "CCSD(T) on a cluster": -0.82, "HSE06-D3(BJ)": -1.01, "rev-vdW-DF2": -0.91, "RPBE": -0.41, "ωB97M-V on a cluster": -0.89}, "agreement": "The slab's 3 methods with dispersion agree on the sign, and span 0.11 eV, or 11% of r²SCAN+rVV10's value. RPBE, without dispersion, has the same sign as r²SCAN+rVV10.", "zero_point_term_to_add_eV": {"r²SCAN+rVV10": 0.15}}], "notes": ["In the adsorbed complex a proton is already shared or has passed to a base, and no other bond has changed. That is the lowest state found before the highest saddle.", "No rate is given, since the barrier or the vibrations that were calculated don't support one."], "states": {"about": "All of these are r²SCAN+rVV10's, unless a key names another method. An atom's number is its place in the cell, and a bonded neighbour is any atom within about 1.3 times the sum of the covalent radii, which at a saddle can be a mere contact. Energies count from the surface before the step, with any arriving gas far away. An imaginary wavenumber is from DFT's curvature along a direction that the optimiser's model gave, so its size is roughly a lower limit. Stiff vibrations are the harmonic ones above 1300 cm⁻¹, of the atoms around the reacting bonds alone. A slab's gap and edges are those of the whole thin slab at its k-points, surface states and underside included, so they aren't the material's own. Where a molecule has no bound empty level, its LUMO is a state of its box. The dipole is the whole cell's, and is positive where its positive end is on top. Bader's charges are from VASP's smooth valence density, in basins that critic2 found, and in tests lay up to 0.23 e from those of our DFT code (about 6% of Si's, and 10% of H's). ", "in_order": [{"state": "the surface before the step", "is": "a minimum", "lengths_Å": {"Si85–N99": 1.71}, "stiff_vibrations_per_cm": [3390, 3432], "bonded_neighbours_Å": {"Si85": "O157 1.64, N99 1.71, N94 1.72, N79 1.74", "N99": "H132 1.02, Si85 1.71, Si72 1.71"}, "bader_charges_e": {"Si85": 3.13, "N99": -2.02}, "gap_eV": {"r²SCAN+rVV10": 3.91, "HSE06-D3(BJ)": 4.39}, "band_edges_from_the_vacuum_eV": {"r²SCAN+rVV10": {"highest_filled": -4.49, "lowest_empty": -0.58}, "HSE06-D3(BJ)": {"highest_filled": -5.08, "lowest_empty": -0.69}}, "dipole_e_Å": 0.55, "angles_deg": {"Si85–N99–Si72": 128}}, {"state": "the arriving gas", "is": "a molecule of HCl", "lengths_Å": {"Cl159–H160": 1.28}, "stiff_vibrations_per_cm": [2979], "bonded_neighbours_Å": {"Cl159": "H160 1.28", "H160": "Cl159 1.28"}, "bader_charges_e": {"Cl159": -0.3, "H160": 0.3}, "homo_lumo_gap_eV": {"r²SCAN+rVV10": 7.79, "HSE06-D3(BJ)": 8.3}}, {"state": "the adsorbed complex", "is": "a minimum off the path, the lowest that was found before the step's heavy atoms react, which may lie at another site", "energy_eV": -1.02, "lengths_Å": {"Cl159–H160": 1.92, "H160–N139": 1.07, "H160–H145": 1.64}, "stiff_vibrations_per_cm": [1301, 2532, 3405, 3443], "bonded_neighbours_Å": {"N139": "H143 1.02, H145 1.03, H160 1.07, Si88 1.83", "H145": "N139 1.03", "Cl159": "none", "H160": "N139 1.07"}, "bader_charges_e": {"N139": -1.55, "H145": 0.51, "Cl159": -0.77, "H160": 0.54, "sum over the atoms from the gas": -0.23}, "gap_eV": {"r²SCAN+rVV10": 4.25, "HSE06-D3(BJ)": 4.82}, "dipole_e_Å": -0.1, "other_bonds_since_the_reactants": "N139–H160 formed"}, {"state": "the path's start", "is": "a minimum", "energy_eV": -0.6, "lengths_Å": {"Si85–Cl159": 3.75, "N99–H160": 3.05, "Cl159–H160": 1.38, "Si85–N99": 1.7}, "stiff_vibrations_per_cm": [1703, 3013, 3397], "bonded_neighbours_Å": {"Si85": "O157 1.67, N99 1.70, N94 1.71, N79 1.72", "N99": "H132 1.02, Si85 1.70, Si72 1.71", "Cl159": "H160 1.38", "H160": "Cl159 1.38"}, "bader_charges_e": {"Si85": 3.13, "N99": -2.02, "Cl159": -0.56, "H160": 0.47, "sum over the atoms from the gas": -0.09}, "gap_eV": {"r²SCAN+rVV10": 4.13, "HSE06-D3(BJ)": 4.64}, "dipole_e_Å": 0.1}, {"state": "the saddle", "is": "a saddle", "energy_eV": 0.33, "lengths_Å": {"Si85–Cl159": 3.44, "N99–H160": 1.34, "Cl159–H160": 1.58, "Si85–N99": 1.79}, "angles_deg": {"H160–Cl159–Si85": 36, "N99–Si85–Cl159": 57, "Cl159–H160–N99": 161, "Si85–N99–H160": 96}, "imaginary_wavenumber_per_cm": 894, "stiff_vibrations_per_cm": [1499, 3119, 3428], "bonded_neighbours_Å": {"Si85": "O157 1.62, N94 1.70, N79 1.72, N99 1.79", "N99": "H132 1.04, H160 1.34, Si85 1.79, Si72 1.80", "Cl159": "H160 1.58", "H160": "N99 1.34, Cl159 1.58"}, "bader_charges_e": {"Si85": 3.12, "N99": -1.9, "Cl159": -0.62, "H160": 0.45, "sum over the atoms from the gas": -0.18}, "gap_eV": {"r²SCAN+rVV10": 4.28, "HSE06-D3(BJ)": 4.82}, "dipole_e_Å": -0.07}, {"state": "intermediate 1", "is": "a minimum", "energy_eV": -0.03, "lengths_Å": {"Si85–Cl159": 3.74, "N99–H160": 1.03, "Cl159–H160": 3.11, "Si85–N99": 1.83}}, {"state": "the path's end", "is": "no minimum, but the point to which the atoms were dragged", "energy_eV": 0.66, "lengths_Å": {"Si85–Cl159": 2.71, "N99–H160": 1.02, "Cl159–H160": 2.81, "Si85–N99": 1.85}}]}, "structures": {"about": "Positions in Å of the reacting groups and the atoms that hold them, with the vacuum along +z. The minima and saddles are r²SCAN+rVV10's. The slab is periodic in its plane, so two bonded atoms may be printed a cell apart.", "the path's start": "Si72 -1.17 2.41 11.56; N79 1.95 1.37 11.53; Si85 1.53 2.23 12.97; N94 2.19 3.79 13.18; N99 -0.16 2.41 12.93; H132 -0.50 3.07 13.63; O157 2.01 1.30 14.27; Cl159 0.60 2.14 16.60; H160 1.31 1.68 15.51", "the saddle": "Si72 -1.18 2.38 11.60; N79 1.93 1.37 11.53; Si85 1.62 2.23 12.99; N94 2.20 3.82 13.14; N99 -0.15 2.45 13.08; H132 -0.32 3.43 13.39; O157 2.17 1.34 14.24; Cl159 -0.12 2.31 15.96; H160 -0.27 2.18 14.39"}, "run_times": ["relaxations with the learned potential PET-MAD and D3(BJ) (158 atoms): 111 s on 8 vCPUs (AMD EPYC).", "search for the lowest product with the learned potential PET-MAD and D3(BJ), 2 runs (160 atoms): 512 to 652 s each on 16 vCPUs (AMD EPYC).", "search for the step's paths with the learned potential PET-MAD and D3(BJ) (160 atoms): 16,811 s on 16 vCPUs (AMD EPYC).", "starts for a second search with the learned potential PET-MAD and D3(BJ) (160 atoms): 649 s on 8 vCPUs (AMD EPYC).", "searches for saddles and their ends with a learned potential, and not DFT (160 atoms): 205 s on one shared H100.", "first guesses at the step's saddles with the learned potential PET-MAD and D3(BJ) (160 atoms): 807 s on 16 vCPUs (AMD EPYC).", "relaxations with a learned potential, and not DFT (160 atoms): 52 s on one shared H100.", "search for adsorbed complexes with the learned potential PET-MAD and D3(BJ) (160 atoms): 769 s on 16 vCPUs (Intel Xeon).", "single points of a molecule or a capped cluster in HSE06-D3(BJ), ωB97M-V, r²SCAN+rVV10, in a triple-zeta basis, in PySCF, 5 runs (2 to 22 atoms): 6 to 240 s each on 8 vCPUs (AMD EPYC).", "CCSD(T) of a molecule or a capped cluster in a triple-zeta basis, with MP2 in a quadruple-zeta one, in PySCF, 4 runs (20 to 22 atoms): 416 to 931 s each on 16 vCPUs (AMD EPYC, Intel Xeon).", "CCSD(T) of a molecule or a capped cluster in a triple-zeta basis, with MP2 in a quadruple-zeta one, in PySCF (2 atoms): 8 s on 8 vCPUs (AMD EPYC)."]}